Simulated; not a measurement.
{"formula": "Hf5Al3", "space_group": "P6_3/mcm", "property": "phonon spectrum", "method": {"name": "harmonic phonons by finite displacements in r²SCAN", "program": "Our DFT code for the forces and phonopy 4.13 for the interpolation, with our own scripts for the force constants and sums", "known_error": "In our tests of r²SCAN, 11 of 136 crystals with a measured structure had an imaginary mode, and in 7 crystals whose lowest mode was at 20i to 73i cm⁻¹, VASP's lay within 9 cm⁻¹ of it."}, "notes": ["The force constants are from frozen waves at 4 distinct wavevectors, on a superlattice that is at least 11 Å across.", "The electrons are smeared by 0.15 eV, which weakens any anomaly that comes from the Fermi surface.", "The zone's boundary is listed only where a wave doubles the cell.", "The k-points can move a metal's low modes far: in our tests a denser mesh raised one by half in one metal, and made a large imaginary one real in another.", "The spectrum is that of this magnetic state, and weak moments that the real metal lacks could hide an instability.", "The dispersion's lines are in the reciprocal axes of the conventional cell, and run from Γ up to the wave that doubles the primitive cell. A point with * is interpolated, which is least sure for the lowest branches, and can make a real mode imaginary. A mode with * that lies below the lowest calculated one may be the interpolation's own error.", "A negative frequency is an imaginary one.", "The values leave out spin–orbit coupling."], "caution": "Some of these results are doubtful; see the notes after them.", "values": {"has_imaginary_modes": true, "most_imaginary_frequency_cm-1": -47, "most_imaginary_at": "M", "highest_frequency_cm-1": 361, "optical_frequencies_at_gamma_cm-1": [-46, -46, 76, 76, 85, 85, 85, 85, 85, 85, 89, 89, 94, 100, 105, 105, 106, 113, 116, 118, 119, 119, 120, 120, 125, 167, 172, 227, 238, 238, 243, 243, 255, 303, 307, 312, 312, 317, 317, 338, 338, 342, 342, 344, 361], "frequencies_at_zone_boundary_cm-1": {"M": [-47, 45, 47, 51, 60, 63, 66, 71, 74, 78, 78, 88, 90, 90, 92, 93, 96, 101, 102, 104, 107, 109, 110, 110, 122, 125, 125, 126, 164, 167, 223, 230, 230, 248, 250, 251, 304, 306, 309, 313, 313, 315, 337, 341, 341, 347, 350, 354], "L": [31, 31, 46, 46, 53, 53, 78, 78, 83, 83, 88, 88, 89, 89, 93, 93, 95, 95, 105, 105, 109, 109, 122, 122, 125, 125, 134, 134, 139, 139, 238, 238, 240, 240, 245, 245, 304, 304, 309, 309, 312, 312, 344, 344, 347, 347, 348, 348], "A": [42, 42, 42, 42, 68, 68, 68, 68, 88, 88, 88, 88, 90, 90, 94, 94, 94, 94, 108, 108, 120, 120, 120, 120, 121, 121, 130, 130, 132, 132, 234, 234, 245, 245, 245, 245, 303, 303, 311, 311, 311, 311, 342, 342, 342, 342, 351, 351]}, "dispersion_cm-1": {"(ζ, 0, 0)": {"ζ = 0": [-46, -46, 0, 0, 0, 76, 76, 85, 85, 85, 85, 85, 85, 89, 89, 94, 100, 105, 105, 106, 113, 116, 118, 119, 119, 120, 120, 125, 167, 172, 227, 238, 238, 243, 243, 255, 303, 307, 312, 312, 317, 317, 338, 338, 342, 342, 344, 361], "ζ = 1/4*": [-47, -22, 29, 31, 50, 70, 72, 78, 79, 82, 83, 88, 89, 89, 92, 93, 98, 101, 102, 103, 104, 114, 114, 116, 120, 121, 126, 130, 165, 170, 225, 233, 234, 246, 247, 254, 303, 304, 312, 314, 315, 316, 337, 339, 341, 346, 346, 358], "ζ = 11/24*": [-47, 44, 47, 50, 60, 64, 67, 71, 74, 78, 79, 88, 90, 91, 92, 93, 96, 101, 101, 104, 106, 110, 110, 111, 122, 124, 126, 126, 164, 167, 223, 230, 230, 248, 250, 251, 304, 306, 309, 313, 313, 315, 337, 341, 341, 347, 350, 354], "ζ = 1/2": [-47, 45, 47, 51, 60, 63, 66, 71, 74, 78, 78, 88, 90, 90, 92, 93, 96, 101, 102, 104, 107, 109, 110, 110, 122, 125, 125, 126, 164, 167, 223, 230, 230, 248, 250, 251, 304, 306, 309, 313, 313, 315, 337, 341, 341, 347, 350, 354]}, "(ζ, ζ, 0)": {"ζ = 0": [-46, -46, 0, 0, 0, 76, 76, 85, 85, 85, 85, 85, 85, 89, 89, 94, 100, 105, 105, 106, 113, 116, 118, 119, 119, 120, 120, 125, 167, 172, 227, 238, 238, 243, 243, 255, 303, 307, 312, 312, 317, 317, 338, 338, 342, 342, 344, 361], "ζ = 1/3*": [-51, 39, 53, 53, 62, 62, 69, 70, 70, 77, 77, 91, 91, 93, 93, 94, 96, 100, 104, 106, 106, 109, 114, 116, 116, 117, 117, 131, 165, 165, 226, 227, 227, 250, 250, 250, 305, 307, 309, 309, 313, 313, 340, 340, 340, 347, 352, 352], "ζ = 1/2": [-47, 45, 47, 51, 60, 63, 66, 71, 74, 78, 78, 88, 90, 90, 92, 93, 96, 101, 102, 104, 107, 109, 110, 110, 122, 125, 125, 126, 164, 167, 223, 230, 230, 248, 250, 251, 304, 306, 309, 313, 313, 315, 337, 341, 341, 347, 350, 354]}, "(0, 0, ζ)": {"ζ = 0": [-46, -46, 0, 0, 0, 76, 76, 85, 85, 85, 85, 85, 85, 89, 89, 94, 100, 105, 105, 106, 113, 116, 118, 119, 119, 120, 120, 125, 167, 172, 227, 238, 238, 243, 243, 255, 303, 307, 312, 312, 317, 317, 338, 338, 342, 342, 344, 361], "ζ = 1/4*": [-33, -33, 40, 40, 60, 73, 73, 80, 80, 82, 82, 88, 88, 92, 92, 95, 100, 101, 101, 108, 114, 116, 119, 119, 119, 120, 120, 126, 155, 160, 227, 241, 241, 244, 244, 248, 303, 305, 311, 311, 314, 314, 340, 340, 343, 343, 346, 358], "ζ = 1/2": [42, 42, 42, 42, 68, 68, 68, 68, 88, 88, 88, 88, 90, 90, 94, 94, 94, 94, 108, 108, 120, 120, 120, 120, 121, 121, 130, 130, 132, 132, 234, 234, 245, 245, 245, 245, 303, 303, 311, 311, 311, 311, 342, 342, 342, 342, 351, 351]}}, "density_of_states": {"bin_width_cm-1": 20, "percent_of_modes": [0, 2, 5, 9, 19, 13, 9, 2, 1, 0, 0, 6, 7, 0, 0, 12, 1, 11, 0], "percent_imaginary": 2.0}, "mean_frequency_cm-1": null, "zero_point_energy_meV_per_atom": null, "vibrational_entropy_J_per_K_mol_atoms": null, "isochoric_heat_capacity_J_per_K_mol_atoms": null}, "structure": {"cell": {"a": 8.088, "c": 5.683}, "sites": [["Hf", "4d", "1/3", "2/3", 0], ["Hf", "6g", 0.239, 0, 0.25], ["Al", "6g", 0.6037, 0, 0.25]], "relaxed_in": "r²SCAN", "starting_structure": "a calculated one from the Materials Project"}, "ground_state": {"method": "r²SCAN", "program": "our DFT code", "energy_above_hull_meV_per_atom": 49, "magnetic_order": "ferromagnetic", "kind_of_order_is_decided_in_this_method": false}, "notes_on_the_results": {"notes": ["Those differ slightly, which adds to the error of any difference between the runs, and can by itself fail a check.", "The imaginary modes weren't calculated again with more k-points, although too few can make one where the bands are steep.", "There are imaginary modes at 2 of the 4 wavevectors that were calculated. The lowest calculated mode is 47i cm⁻¹ at M. It has 84% of its kinetic energy on Hf and 16% on Al, and moves the atoms mostly perpendicular to c. Al moves furthest. So in r²SCAN the crystal would distort at 0 K, but that functional can invent such a mode in a magnetic metal. In our test it gave a stable ferromagnet (hcp Co) a mode of about 250i cm⁻¹ in two codes, where PBEsol has a real one at 266 cm⁻¹.", "The sums over the modes don't count as values, since they need every mode to be real. With every imaginary mode, which is 2.0% of all, taken as a real one of the same size, the sums over the zone give a mean frequency of 170 cm⁻¹, a zero-point energy of 31.6 meV per atom, and at 298 K an entropy of 36.3 and a heat capacity of 23.2 J/(K·mol of atoms). The lowest gap in the spectrum runs from 172 to 223 cm⁻¹.", "The forces are those of its calculated ferromagnetic order at 0 K.", "The remaining notes are on the crystal's structure and ground state.", "Learned potentials relaxed some other structures of this formula and put them higher, and DFT didn't calculate them, so one may still be lower.", "The magnetic order is undecided, since the lowest states are too close to rank with confidence. DFT often gives a metal weak moments that the real one lacks, so this one's may not be real."]}, "run_times": {"this_property": ["Our DFT code, r²SCAN single point, 22 runs (spin-polarised): from 44 s (16 atoms, 360 k-points) to 14 min (32 atoms, 180 k-points) on 16 vCPUs, summing to 2.7 h.", "Our DFT code, r²SCAN single point, 3 runs (32 atoms, 180 k-points, spin-polarised): 35 to 40 min each on 16 vCPUs (AMD EPYC), summing to 1.9 h.", "phonopy, phonon spectrum and thermal properties from given force constants (16 atoms): 2 s on 4 vCPUs (AMD EPYC).", "phonopy, phonon density of states from given force constants (16 atoms): 2 s on 4 vCPUs (AMD EPYC).", "phonopy, phonon dispersion from given force constants (16 atoms): 1 s on 4 vCPUs (AMD EPYC).", "Together these used 73 vCPU-hours."]}}